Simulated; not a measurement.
{"formula": "Nd2OSeF2", "space_group": "P6_3/m", "property": "electronic permittivity and Born charges", "method": {"name": "HSE06 perturbation theory, with the ions held, on the structure from r²SCAN", "program": "our DFT code", "known_error": "In our tests of HSE06 on 19 crystals without moments, the electronic permittivity was typically 2% from the measured one, and at worst 35% too low, but no tested crystal had 4f in the core."}, "notes": ["The indices and the reflectance, at normal incidence, hold well below the gap and above the vibrations, and the polarisability is by Clausius and Mossotti's relation. A single permittivity is a mean over directions, and the single index and the reflectance follow from the mean electronic permittivity. The principal indices are listed lowest first, and the birefringence is their spread.", "Tensors have x along a and y in the plane of a and b, and a Born tensor is that of the atom at its site's listed position, with a row for each direction of the field. An element's sites are numbered in the structure's order.", "The structure's stability wasn't tested in HSE06.", "The remaining notes are on the crystal's structure and ground state.", "Nd is calculated as trivalent, with its 4f electrons held in the core, so their moment and levels are left out. Its PAW file is pslibrary's, regenerated with an added f projector that was set by agreement with VASP.", "The gap in r²SCAN is usually too narrow, but the 4f levels that are left out, above all Pr's and Tb's, can really lie inside a wide gap, and make the real one narrower still."], "caution": "Some of these results are doubtful; see the notes after them.", "values": {"electronic_permittivity": 4.28, "refractive_index": 2.07, "principal_refractive_indices": [2.011, 2.011, 2.177], "birefringence": 0.167, "reflectance_below_the_gap": 0.121, "electronic_polarisability_Å3_per_formula_unit": 13.4, "electronic_permittivity_tensor": [[4.04, 0, 0], [0, 4.04, 0], [0, 0, 4.74]], "born_charges_e": [{"site": "Nd1", "mean": 4.04, "tensor": [[4.64, 0.44, 0], [0.46, 3.53, 0], [0, 0, 3.94]]}, {"site": "Nd2", "mean": 3.86, "tensor": [[3.59, 0.58, 0], [0.69, 3.46, 0], [0, 0, 4.53]]}, {"site": "O", "mean": -2.73, "tensor": [[-2.01, -0.15, 0], [-0.37, -3.38, 0], [0, 0, -2.8]]}, {"site": "Se", "mean": -2.1, "tensor": [[-1.71, 0.3, 0], [0.34, -1.83, 0], [0, 0, -2.77]]}, {"site": "F1", "mean": -1.58, "tensor": [[-1.72, -0.51, 0], [-0.54, -1.46, 0], [0, 0, -1.56]]}, {"site": "F2", "mean": -1.48, "tensor": [[-1.1, 0.29, 0], [0.37, -2.01, 0], [0, 0, -1.34]]}]}, "structure": {"cell": {"a": 13.825, "c": 3.89}, "sites": [["Nd", "6h", 0.0552, 0.289, 0.25], ["Nd", "6h", 0.1191, 0.6038, 0.25], ["O", "6h", 0.4272, 0.0149, 0.25], ["Se", "6h", 0.4861, 0.2813, 0.25], ["F", "6h", 0.0672, 0.7522, 0.25], ["F", "6h", 0.2097, 0.108, 0.25]], "relaxed_in": "r²SCAN", "starting_structure": "a calculated one from the Materials Project"}, "ground_state": {"method": "r²SCAN", "program": "our DFT code", "energy_above_hull_meV_per_atom": 0, "magnetic_order_without_4f_moments": "none"}, "notes_on_the_results": {"notes": ["The field's k-mesh was a little too coarse. So HSE06's response is corrected by two thirds of the change that r²SCAN shows from that mesh to a converged one, since HSE06's electronic permittivity changed by about that share in our tests. Uncorrected, the mean electronic permittivity is 4.25."]}, "run_times": {"this_property": ["Our DFT code, HSE06 single point (36 atoms, 16 k-points): 5.7 min on 16 vCPUs (AMD EPYC).", "Our DFT code, HSE06 DFPT permittivity and Born charges with their ground state (36 atoms, 16 k-points): 2.9 h on 32 vCPUs (Intel Xeon).", "Our DFT code, r²SCAN DFPT permittivity and Born charges with their ground state, 2 runs (36 atoms): 8.9 min (16 k-points) and 28 min (24 k-points, 160-point k-mesh for the field's response in a reduced basis) on 16 vCPUs (Intel Xeon).", "Together these used 103 vCPU-hours."]}}